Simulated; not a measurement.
{"formula": "AgSbP2S6", "space_group": "P-1", "property": "refractive index and optical absorption", "method": {"name": "r²SCAN+rVV10 by independent particles, moved to HSE06's gap, without excitons, local fields, phonons or spin–orbit coupling", "program": "dft", "known_error": "In our tests on 54 crystals with direct gaps over 1.2 eV, it missed the refractive index measured below the gap by 3% on average, while Abbe numbers were about a quarter too high, and absorption near the edge was often only half the measured."}, "notes": ["Local fields would lower the index and the absorption most for light polarised perpendicular to its layers. In our tests on four layered semiconductors, that index less the one within the layers was 0.2 to 0.6 too high, so a large birefringence may be half the real one, and a small one many times too small or of the wrong sign. If p, d or f levels of Sb form a band edge, spin–orbit coupling mixes them, which can brighten a weak or forbidden transition, though not one that parity forbids, and can shrink the spread between polarisations.", "The onsets share the error of HSE06's gap. In our tests on 80 compounds of Cu or Ag, HSE06 missed the measured gap by 0.35 eV on average, and was usually too narrow.", "Coordinates of k are in the reciprocal axes of the conventional cell.", "The remaining notes are on the crystal's structure and ground state.", "r²SCAN+rVV10 puts Cu's and Ag's filled d levels too high, so such a compound's gap is typically 0.6 to 1.1 eV too narrow, and can close."], "structure": {"cell": {"a": 6.353, "b": 7.313, "c": 9.625, "alpha": 93.44, "beta": 90.62, "gamma": 95.38}, "sites": [["Ag", "2i", 0.0497, 0.4973, 0.3201], ["Sb", "2i", 0.4748, 0.1577, 0.2186], ["P", "2i", 0.0539, 0.894, 0.9242], ["P", "2i", 0.4506, 0.3808, 0.5639], ["S", "2i", 0.123, 0.0082, 0.7468], ["S", "2i", 0.1875, 0.3162, 0.0815], ["S", "2i", 0.2102, 0.2375, 0.4538], ["S", "2i", 0.3107, 0.8006, 0.019], ["S", "2i", 0.3073, 0.765, 0.403], ["S", "2i", 0.3363, 0.5091, 0.7459]], "relaxed_in": "r²SCAN+rVV10", "starting_structure": "a guess, made by putting other elements into another crystal's structure, and relaxing or resizing it with learned potentials"}, "values": {"refractive_index_at_long_wavelengths": 2.73, "electronic_permittivity": 7.47, "refractive_index_at_589_nm": 3.0, "refractive_index_at_589_nm_by_polarisation": {"at 35° from b": 2.76, "at 42° from c": 3.08, "at 20° from a": 3.15}, "birefringence_at_long_wavelengths": 0.288, "birefringence_at_589_nm": 0.389, "abbe_number": null, "onset_of_direct_absorption_at_1_per_μm_eV": 2.45, "onset_above_band_gap_eV": 0.5, "onset_of_direct_absorption_at_10_per_μm_eV": 3.07, "direct_absorption_at_589_nm_per_μm": 0, "efficiency_of_an_ideal_solar_cell_0.5_μm_thick_by_direct_absorption_percent": 10.8}, "ground_state": {"method": "r²SCAN+rVV10", "program": "dft", "energy_above_hull_meV_per_atom": 0, "magnetic_order": "none"}, "notes_on_the_results": {"notes": ["Every transition is moved up by 0.60 eV, which makes the least direct gap 2.15 eV, as in HSE06. The band gap in HSE06 is 1.95 eV, and without phonons nothing is absorbed between the two.", "The transition across r²SCAN+rVV10's least direct gap, at the zone-boundary point k = (0.5, 0, 0), is weak: its Kane energy 2|p|²/m is 0.17 eV, as a mean over polarisations. The first transition at that point whose mean Kane energy is 1 eV or more lies 1.45 eV higher.", "Some polarisation reaches 1 per μm at 2.42 eV, and at 2.68 eV all of them do, a spread of 0.26 eV. The first polarisation lies at 34° from a and the last at 38° from c, 79° apart.", "Up to 9 eV, the mean ε₂, smoothed, has a peak of 10 at 5.2 eV.", "The mean index rises by 0.2749 from 656 to 486 nm, for an Abbe number of 7.3, which doesn't count, since the crystal absorbs at or near those wavelengths.", "Sunlight (AM1.5G) offers 15.7 mA/cm² above the band gap of 1.95 eV, of which a film 500 nm thick on a mirror, with no reflection at its front, absorbs 7.2 by direct transitions. With only the radiative loss of a perfect absorber with that gap, a film's efficiency would be 10.8%."]}, "run_times": {"this_property": ["HSE06 single point with band energies (20 atoms, 40 k-points, bands at 4 k-points): 39 s on 32 vCPUs (AMD EPYC).", "r²SCAN+rVV10 single point with independent-particle optics, 2 runs (20 atoms, 40 k-points): 22 s (1 k-point for the optics, 34 empty bands) and 3.6 min (84 empty bands) on 16 vCPUs (AMD EPYC).", "Together these used 84 vCPU-minutes."]}}